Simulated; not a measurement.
{"what": "the Si 2p and C 1s XPS lines at a defect", "defect": "a vacancy of O", "place": "2.6 Å into the amorphous SiO₂ from interface 1, the Si face, (0001), of 4H-SiC under SiO₂", "stack": "SiO₂ on the polar faces of 4H-SiC", "model": "The clean cell has 282 atoms and is 11.1 × 11.1 Å in the plane. It repeats 15 Å of 4H-SiC and 11 Å of amorphous SiO₂, with no vacuum. In the plane the 4H-SiC has r²SCAN's lattice constant (a = 3.078 Å). The film is one small, fully bonded network of about 2.2 g/cm³, which stands in for the glass. Interface 1 has 11 Si–O bonds to the film, with one C adatom on three Si. Interface 2 has eight C–Si and three C–O bonds to the film. The cell is one of 48 networks that were annealed by switching bonds under a model of springs, with eight H atoms on chosen sorts of site. The learned potential PET-MAD relaxed the lowest, and r²SCAN chose among eight for a low energy, a clean gap, a small field in the channel and a usual density. The cell was aged until 47 anneals and pushes with PET-MAD proposed nothing that r²SCAN put 0.01 eV lower. r²SCAN then relaxed its atoms and its period. A real interface has many local structures, and this is only one.", "method": "XPS binding energies by ΔSCF in VASP 6.6.1, with plane waves to 420 eV and PAW potentials, in the screened hybrid HSE06, the meta-GGA r²SCAN and the GGA PBEsol, each self-consistent. A binding energy is the total energy with one core electron taken from one atom, less the ground state's, with the atoms held. The valence electrons relax about the hole. The hole is spherical and has no spin, and the other core electrons are frozen, so there are no multiplets, spin–orbit splittings, satellites or widths. The structures were relaxed beforehand in our DFT code's HSE06. The runs have the one k-point (¼, ¼, ¼). The electron leaves the cell, and the hole's periodic images are removed by this study's own solution of Komsa and Pasquarello's model, with the layers' calculated optical permittivities. That leaves a lone hole at its nearest interface, with the thick layer on each side going on for ever, and with any layer of under 8.5 Å between them as it is. No layer has free carriers. The defect has the lowest form that a search found near its site, from starts that were built by rule or proposed by learned potentials. It's named as it was built, and its bonds show what it became. Only a few of the added and near atoms have a hole. Most near ones were picked for a bond to an added atom or for the largest change of their potential in our DFT code, so they aren't typical. Each charge has the spin that a search for lower electronic states found in our DFT code, and keeps it with the hole. Of the charges that stayed at the defect, those given are up to three that HSE06 has lowest as the Fermi level crosses the gap of 4H-SiC, with the one at its top, and the neutral one of a bare O vacancy. None under −4 was tried, and those over +4 only for some impurities and added protons. The defect's own images are removed by that model too, with static permittivities, and its cell is lined up with the clean stack at the far atoms. The PAW files are C, H, O and Si_GW. VASP's warning from BRMIX comes once, as a charged cell's run starts from neutral atoms' densities, and is harmless there. Where mixing didn't settle, a run went on by direct minimisation, and any error from FEXCP is that first try's.", "known_errors": "Against measurements, this study's HSE06 values (r²SCAN's at metals) were off on average by 0.32 eV (28.4%) in 55 shifts of atoms at interfaces or defects (with the right sign in 50 of the 51 of 0.3 eV or more), 0.33 eV (12.1%) in 16 shifts between layers (with the right sign in 16 of the 16 of 0.3 eV or more) and 0.42 eV (42% of a typical shift of 1 eV) in 38 lines counted from another element's or from a metal's Fermi level. Our marks are 25% with nine right signs in ten for each of the first two groups, and 0.5 eV for the third. By those, the first misses. Without GeO₂'s values, whose miss led us to change Ge's PAW file, the first group was 0.29 eV (26.6%) off, and the first misses. 49 more measured values have no calculated one. A measured peak's assignment to a bonding is itself often inferred, and some were measured on another shell, as Ga's and Ge's 3d. Of the shifts in the first two groups, Si's 36 were 0.20 eV (10.8%) off. As a test of the frozen core, HSE06's shifts between gas molecules were set against all-electron ΔSCF in PySCF: Si 2p was, on average over 5 shifts, 0.26 eV (12%) too large; C 1s was, on average over 6 shifts, 0.09 eV (2%) off, mostly too large. In r²SCAN, a cell of twice the area moved six shifts in three clean stacks by up to 0.04 eV (4% of a shift of 1 eV), and a 4 × 4 mesh of k-points by up to 0.01. A shift between two layers includes this model's interface dipole. Its error can only be judged from the band offsets, which have the functional's own error too. In our DFT code's HSE06 its barrier for holes from 4H-SiC into amorphous SiO₂, at its (0001) face, is 0.64 eV (23%) under the median of 4 laboratories' measurements, which span 1.1 eV. Over this study's defects the size checks average 0.02, 0.03 and 0.07 eV at charges 0, ±1 and ±2 (about 9, 3 and 6% of the initial-state changes), though far-reaching forms have none. At ±3 and ±4, where few have one, the correction for the defect's images averages 0.4 eV (25%). No higher charge has one, so those are the least sure. ", "notes": ["With the defect in charge +2, some of its carriers may lie in one of the stack's own traps, and not on the defect.", "A hole and its periodic images can pull an empty level under the filled ones, and the lowest state then has electrons in that level, which sudden photoemission need not put there. Where that happened or was likely, or the run didn't settle, the value is instead that of the state which direct minimisation reaches from the ground state's orbitals, with no empty bands, of which VASP warns. That is so in r²SCAN and PBEsol for C181 in charge +2."], "conventions": "A shift is positive where the binding energy is higher, and counts from a layer's mean line in the clean stack: Si 2p and C 1s from that of the 4H-SiC. A mean line is that of the layer's regular inner atoms, with their mean initial state and the mean screening of up to three of them. A shift's initial-state part is that of the core's Kohn–Sham level in the ground state, and its final-state part is the rest, which comes from how the hole is screened. Each binding energy is calculated as a difference from the same line in a gas, and put on an absolute scale by the measured Si 2p at 107.3 eV in SiH₄ (as given in Ozaki, arXiv:1607.05544, 2016) and C 1s at 290.91 eV in CH₄ (as given in Huang, J. Chem. Theory Comput., 20, 7990, 2024). A shift uses no measured value. The valence edge of 4H-SiC is its bulk's, at the layer's middle in the clean stack, in each functional's own bands, and a crystal's includes spin–orbit coupling. Its distance from this cell's last filled level is our DFT code's, with r²SCAN's for PBEsol. A measurement from the Fermi level is higher by that level's height over the edge. An IAO charge is an atom's charge in our DFT code's intrinsic atomic orbitals, in HSE06, without the hole. Atoms keep their numbers in the clean stack. A depth counts from the plane that divides two layers, which an interface's own atoms can lie on either side of. Interface 1 is the Si face, (0001), of 4H-SiC under SiO₂. Interface 2 is the C face, (000-1), of 4H-SiC under SiO₂. Added atoms follow the last. A change is an atom's binding energy with the defect, less its own in the clean stack. Places in Å count from the defect's centre, with z across the layers. In the model of the images the defect is three Gaussian charges of either sign, at that centre and 4 Å above and below it, which add up to its own and are fitted to the far atoms' levels. A size check is what a cell of twice the area, relaxed again, would add to a line's initial-state part, going by the potential at that atom in our DFT code's HSE06. The values don't include it.", "mean_lines_of_the_clean_stack": [{"line": "Si 2p", "layer": "4H-SiC", "inner_atoms": 60, "of_which_a_hole_counts_in_the_mean": 1, "shift_eV": "the zero", "Si 2p binding energy from the valence edge of 4H-SiC, eV": {"HSE06": 99.22, "r²SCAN": 99.57, "PBEsol": 99.78}, "standard_deviation_of_their_initial_state_shifts_in_PBEsol_eV": 0.14, "slope_of_the_layer's_initial_state_shifts_along_z_in_PBEsol_eV_per_nm": -0.16, "part of the line that is screening by the other layers, in the continuum model, eV": 0.04}, {"line": "C 1s", "layer": "4H-SiC", "inner_atoms": 60, "of_which_a_hole_counts_in_the_mean": 1, "shift_eV": "the zero", "C 1s binding energy from the valence edge of 4H-SiC, eV": {"HSE06": 281.51, "r²SCAN": 281.81, "PBEsol": 282.26}, "standard_deviation_of_their_initial_state_shifts_in_PBEsol_eV": 0.1, "slope_of_the_layer's_initial_state_shifts_along_z_in_PBEsol_eV_per_nm": -0.16, "part of the line that is screening by the other layers, in the continuum model, eV": 0.04}, {"line": "Si 2p", "layer": "amorphous SiO₂", "inner_atoms": 13, "of_which_a_hole_counts_in_the_mean": 3, "shift_eV": {"HSE06": 2.51, "r²SCAN": 2.57, "PBEsol": 2.38}, "Si 2p binding energy from the valence edge of 4H-SiC, eV": {"HSE06": 101.73, "r²SCAN": 102.15, "PBEsol": 102.16}, "standard_deviation_of_their_initial_state_shifts_in_PBEsol_eV": 0.21, "slope_of_the_layer's_initial_state_shifts_along_z_in_PBEsol_eV_per_nm": 0.25, "part of the line that is screening by the other layers, in the continuum model, eV": -0.19}], "the_same_atoms_in_the_clean_stack": [{"atom": "Si215", "place": "2.5 Å into the amorphous SiO₂ from interface 1", "bonds_angstrom": {"O253": 1.6, "O278": 1.611, "O250": 1.624, "O232": 1.625}, "iao_charge": 1.83, "Si 2p shift, eV": {"r²SCAN": 2.39}, "parts_of_PBEsol's_shift_eV": {"initial_state": 0.77, "final_state": 1.39}}, {"atom": "Si200", "place": "3.7 Å into the amorphous SiO₂ from interface 1", "bonds_angstrom": {"O190": 1.597, "O278": 1.615, "O227": 1.618, "O244": 1.63}, "iao_charge": 1.82, "Si 2p shift, eV": {"r²SCAN": 2.15}, "parts_of_PBEsol's_shift_eV": {"initial_state": 0.38}}, {"atom": "C181", "place": "0.5 Å into the amorphous SiO₂ from interface 1", "bonds_angstrom": {"H182": 1.086, "Si178": 1.994, "Si176": 2.006, "Si175": 2.01}, "iao_charge": -0.78, "C 1s shift, eV": {"HSE06": 0.44, "r²SCAN": 0.44, "PBEsol": 0.34}, "parts_of_PBEsol's_shift_eV": {"initial_state": 0.54, "final_state": -0.2}}], "with_the_defect": [{"charge": "+2", "net_spin_moment_mu_B": 0, "place": "2.7 Å into the amorphous SiO₂ from interface 1", "new_bonds_angstrom": {"C160–C181": 1.7, "Si200–Si215": 2.41}, "atoms_with_a_hole": [{"atom": "Si215", "which": "1.4 Å from the defect's centre", "place": "2.6 Å into the amorphous SiO₂ from interface 1", "bonds_angstrom": {"O232": 1.637, "O250": 1.64, "O253": 1.643, "Si200": 2.41}, "iao_charge": 1.36, "parts_of_PBEsol's_shift_eV": {"initial_state": 1.2, "final_state": 0.96}, "change_eV": {"HSE06": -0.02, "r²SCAN": -0.08, "PBEsol": 0.0}, "size_check_eV": 0.04}, {"atom": "Si200", "which": "1.3 Å from the defect's centre", "place": "3.6 Å into the amorphous SiO₂ from interface 1", "bonds_angstrom": {"O190": 1.612, "O227": 1.62, "O244": 1.655, "Si215": 2.41}, "iao_charge": 1.39, "parts_of_PBEsol's_shift_eV": {"initial_state": 0.87, "final_state": 1.08}, "change_eV": {"HSE06": -0.01, "r²SCAN": -0.07, "PBEsol": 0.0}, "size_check_eV": 0.04}, {"atom": "C181", "which": "3.8 Å from the defect's centre", "place": "0.1 Å into the amorphous SiO₂ from interface 1", "bonds_angstrom": {"H182": 1.093, "C160": 1.704, "Si178": 1.86, "Si175": 1.871}, "iao_charge": -0.63, "parts_of_PBEsol's_shift_eV": {"initial_state": 2.86, "final_state": -0.16}, "parts_of_PBEsol's_change_eV": {"final_state": 0.03}, "size_check_eV": 0.02}], "near_atoms_angstrom": {"Si200": [0.24, 0.94], "Si215": [-0.06], "O190": [2.21, -0.35, 0.36], "O253": [-1.11, -1.12, -1.69], "O244": [0.96, 1.88, 1.02], "O232": [-2.44, -0.21, 0.39], "O227": [0.62, -0.39, 2.42], "O250": [-2.46, 0.5], "H191": [2.72, 0.06, -0.34], "O230": [-1.76, 1.96, -1.77], "Si199": [-2.91, 0.47, 1.79], "O274": [1.78, 2.11], "O234": [1.75, -2.39, -1.79], "H182": [1.04, 2.88, -1.78], "Si175": [0.88, -3.49], "Si169": [-1.24, -1.31, -3.29], "C181": [1.62, -2.51]}, "PBEsol's initial-state changes of the near atoms' lines, with no hole, eV": {"Si199 2p": 0.5, "O274 1s": 0.6}}, {"charge": "0", "net_spin_moment_mu_B": 0, "place": "2.7 Å into the amorphous SiO₂ from interface 1", "new_bonds_angstrom": {"Si200–Si215": 2.41}, "atoms_with_a_hole": [{"atom": "Si215", "which": "1.4 Å from the defect's centre", "place": "2.6 Å into the amorphous SiO₂ from interface 1", "bonds_angstrom": {"O253": 1.626, "O232": 1.641, "O250": 1.643, "Si200": 2.414}, "iao_charge": 1.38, "Si 2p shift, eV": {"HSE06": 1.68, "r²SCAN": 1.7}, "parts_of_PBEsol's_shift_eV": {"initial_state": 0.6, "final_state": 0.97}, "change_eV": {"HSE06": -0.64, "r²SCAN": -0.69, "PBEsol": -0.6}, "parts_of_PBEsol's_change_eV": {"initial_state": -0.17, "final_state": -0.43}, "size_check_eV": 0.02}, {"atom": "Si200", "which": "1.3 Å from the defect's centre", "place": "3.6 Å into the amorphous SiO₂ from interface 1", "bonds_angstrom": {"O190": 1.608, "O227": 1.628, "O244": 1.654, "Si215": 2.414}, "iao_charge": 1.38, "Si 2p shift, eV": {"HSE06": 1.48, "r²SCAN": 1.5, "PBEsol": 1.39}, "parts_of_PBEsol's_shift_eV": {"initial_state": 0.28, "final_state": 1.11}, "change_eV": {"HSE06": -0.6, "r²SCAN": -0.65}, "parts_of_PBEsol's_change_eV": {"initial_state": -0.1, "final_state": -0.46}, "size_check_eV": 0.02}, {"atom": "C181", "which": "3.7 Å from the defect's centre", "place": "0.5 Å into the amorphous SiO₂ from interface 1", "bonds_angstrom": {"H182": 1.086, "Si178": 1.994, "Si176": 2.008, "Si175": 2.013}, "iao_charge": -0.79, "C 1s shift, eV": {"HSE06": 0.47, "r²SCAN": 0.47, "PBEsol": 0.37}, "parts_of_PBEsol's_shift_eV": {"initial_state": 0.57, "final_state": -0.2}, "change_eV": {"HSE06": 0.03, "r²SCAN": 0.03, "PBEsol": 0.03}, "parts_of_PBEsol's_change_eV": {"initial_state": 0.04, "final_state": -0.01}, "size_check_eV": 0.0}], "near_atoms_angstrom": {"Si200": [0.84, 0.22, 0.95], "Si215": [-0.08], "O190": [2.25, -0.35, 0.43], "O253": [-1.12, -1.14, -1.69], "O244": [0.97, 1.86, 1.1], "O232": [-2.42, -0.21], "O227": [0.61, -0.43, 2.43], "O250": [-2.45], "H191": [-0.06, -0.38], "O230": [-1.89, 1.88, -1.73], "H182": [1.28, 2.69, -1.11], "O234": [1.75, -2.37, -1.76], "Si199": [-2.9, 0.47, 1.81], "O274": [-2.06, 1.77, 2.18], "C181": [1.3, 2.65, -2.2], "Si169": [-1.21, -1.3, -3.31], "Si175": [0.93, 1.13, -3.46]}, "PBEsol's initial-state changes of the near atoms' lines, with no hole, eV": {"Si200 2p": -0.1, "Si215 2p": -0.17, "O190 1s": 0.12, "O253 1s": 0.08, "O244 1s": 0.05, "O232 1s": -0.01, "O227 1s": -0.04, "O250 1s": -0.08, "O230 1s": 0.04, "O234 1s": -0.01, "Si199 2p": -0.04, "O274 1s": -0.02, "C181 1s": 0.04, "Si169 2p": 0.09, "Si175 2p": 0.0}}], "agreement_of_the_functionals_on_the_changes": {"margin": 0.1, "all methods": {"on_each_atom's_sign": {"agree": 3, "disagree": 0, "too_close_to_tell": 3}, "on_each_pair's_order": {"agree": 11, "disagree": 0, "too_close_to_tell": 4}}, "r²SCAN against HSE06": {"on_each_atom's_sign": {"agree": 3, "disagree": 0, "too_close_to_tell": 3}, "on_each_pair's_order": {"agree": 11, "disagree": 0, "too_close_to_tell": 4}, "mean_difference": -0.0467, "mean_absolute_difference_as_percent_of_the_mean_size": 7.2, "mean_absolute_difference_in_changes_between_atoms_as_percent_of_their_mean_size": 1.9}, "PBEsol against HSE06": {"on_each_atom's_sign": {"agree": 3, "disagree": 0, "too_close_to_tell": 3}, "on_each_pair's_order": {"agree": 11, "disagree": 0, "too_close_to_tell": 4}, "mean_difference": -0.02, "mean_absolute_difference_as_percent_of_the_mean_size": 8.8, "mean_absolute_difference_in_changes_between_atoms_as_percent_of_their_mean_size": 8.2}}, "median minutes for one hole on 32 CPUs, with each functional starting from the last one's orbitals": {"r²SCAN": 3.0, "HSE06": 16.6}, "run_times": ["single points of the ground state in VASP, in PBEsol, then r²SCAN, then HSE06, 3 runs (281 to 282 atoms): 1,246 to 2,239 s each on 32 vCPUs (AMD EPYC, Intel Xeon).", "single points with a core hole in VASP, in PBEsol, then r²SCAN, then HSE06, 14 runs (281 to 282 atoms): 1,000 to 2,113 s each on 32 vCPUs (AMD EPYC, Intel Xeon).", "single points with a core hole and no empty bands in VASP, from PBEsol's ground state, in PBEsol, then r²SCAN (281 atoms): 426 s on 32 vCPUs (AMD EPYC)."]}